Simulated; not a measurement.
{"formula": "Cu2HgSiSe4", "space_group": "Pmn2_1", "property": "Seebeck coefficient against doping and temperature", "of": {"carriers": "holes"}, "method": {"name": "Boltzmann equation at a constant relaxation time, on r²SCAN's bands with spin–orbit coupling", "program": "The DFT code and BoltzTraP2 26.3.1", "known_error": "In our tests on 18 doped crystals with gaps under 1 eV in r²SCAN, it missed 76 measured coefficients by 24 μV/K in the median, and nine in ten by under 100. Our checks add no k-points between the lines that a note describes, so a value can occasionally be off by several times what they show, above all where many bands cross near an edge, as in a supercell."}, "notes": ["The undoped values hang on the gap, and the coefficient above all on the assumption that electrons and holes have the same relaxation time. At 300 K they hold only for a perfect crystal, since a real one's defects can outnumber so few carriers.", "Each mass is that of one parabolic band with as many holes and the same conductivity or Seebeck coefficient. Those are of the holes alone, and count the undoped crystal's own among them.", "The values without an axis are for grains of all orientations side by side.", "While one sign of carrier conducts, the coefficient depends on how the relaxation time changes with energy, and not on its length. The second set of values has scattering in proportion to the density of states, which in doped crystals missed measurements by more, nearly always falling short, and sometimes had the wrong sign.", "Doping only moves the Fermi level in the static crystal's bands, which is crude at 10²¹ per cm³. Phonon drag and polarons are left out, and whether the crystal can be so doped or so heated isn't calculated.", "The remaining notes are on the crystal's structure and ground state.", "The ground state's two gaps alone don't show whether spin–orbit coupling has inverted the bands.", "r²SCAN puts Cu's and Ag's filled d levels too high, so such a compound's gap is typically 0.6 to 1.1 eV too narrow, and can close."], "caution": "Some of these results are doubtful; see the notes after them.", "values": {"net_doping_per_cm3": [1e+18, 1e+19, 1e+20, 1e+21], "seebeck_coefficient_microvolt_per_K": {"300 K": [488, 301, 156, 65], "600 K": [-121, 376, 263, 121], "900 K": [-139, 4, 310, 161]}, "seebeck_coefficient_with_scattering_by_density_of_states_microvolt_per_K": {"300 K": [307, 196, null, 25], "600 K": [-255, -275, null, 47], "900 K": [-146, -194, -171, 57]}, "seebeck_coefficient_by_axis_microvolt_per_K": {"a": {"300 K": [null, null, 145, 63], "600 K": [-52, 387, 256, 120], "900 K": [-119, 59, 309, 157]}, "b": {"300 K": [null, 324, 160, 59], "600 K": [-163, 352, 256, 116], "900 K": [-152, -41, 299, 162]}, "c": {"300 K": [null, 342, 178, 72], "600 K": [-172, 372, 284, 127], "900 K": [-153, -35, 318, 167]}}, "conductivity_over_relaxation_time_1e18_per_ohm_m_s": {"300 K": [0.033, 0.31, 2.6, 20], "600 K": [0.16, 0.26, 2.2, 19], "900 K": [0.91, 0.65, 2.0, 17]}, "conductivity_over_relaxation_time_by_axis_1e18_per_ohm_m_s": {"a": {"300 K": [null, null, 4.2, 31], "600 K": [0.19, 0.41, 3.6, 29], "900 K": [1.1, 0.85, 3.1, 26]}, "b": {"300 K": [null, 0.18, 1.7, 11], "600 K": [0.12, 0.16, 1.4, 11], "900 K": [0.7, 0.48, 1.2, 9.7]}, "c": {"300 K": [null, 0.18, 1.8, 18], "600 K": [0.16, 0.2, 1.8, 17], "900 K": [0.94, 0.64, 1.7, 15]}}, "undoped_seebeck_coefficient_microvolt_per_K": {"300 K": -396, "600 K": -206, "900 K": -148}, "undoped_seebeck_coefficient_with_scattering_by_density_of_states_microvolt_per_K": {"300 K": -464, "600 K": -216, "900 K": -139}, "undoped_seebeck_coefficient_by_axis_microvolt_per_K": {"a": {"300 K": null, "600 K": -172, "900 K": -132}, "b": {"300 K": -436, "600 K": -223, "900 K": -157}, "c": {"300 K": -457, "600 K": -229, "900 K": -159}}, "undoped_conductivity_over_relaxation_time_1e18_per_ohm_m_s": {"300 K": null, "600 K": 0.22, "900 K": 0.97}, "undoped_conductivity_over_relaxation_time_by_axis_1e18_per_ohm_m_s": {"a": {"300 K": null, "600 K": 0.26, "900 K": 1.1}, "b": {"300 K": 0.004, "600 K": 0.18, "900 K": 0.75}, "c": {"300 K": 0.005, "600 K": 0.23, "900 K": 1.0}}, "undoped_carriers_of_each_sign_per_cm3": {"300 K": 1.5e+16, "600 K": 8.7e+17, "900 K": 4.9e+18}, "fermi_level_below_the_valence_band_top_eV": {"300 K": [-0.08, -0.02, 0.06, 0.21], "600 K": [-0.22, -0.12, 0.01, 0.19], "900 K": [-0.3, -0.24, -0.07, 0.15]}, "conductivity_mass_in_electron_masses": {"300 K": [0.86, 0.9, 1.1, 1.4], "600 K": [1.2, 1.2, 1.3, 1.5], "900 K": [1.4, 1.4, 1.5, 1.7]}, "seebeck_mass_in_electron_masses": {"300 K": [0.98, 1.0, 1.4, 2.2], "600 K": [1.6, 1.6, 1.8, 2.3], "900 K": [2.0, 2.0, 2.0, 2.3]}, "highest_power_factor_over_relaxation_time_1e10_W_per_m_K2_s": {"300 K": 8.5, "600 K": 27, "900 K": 43}, "doping_at_that_power_factor_per_cm3": {"300 K": 5e+20, "600 K": 1e+21, "900 K": 1e+21}, "seebeck_coefficient_at_that_power_factor_microvolt_per_K": {"300 K": 87, "600 K": 121, "900 K": 161}, "with_a_coefficient_of_at_least_100_microvolt_per_K": {"highest_power_factor_over_relaxation_time_1e10_W_per_m_K2_s": {"300 K": 8.4}, "doping_at_that_power_factor_per_cm3": {"300 K": 4e+20}, "seebeck_coefficient_at_that_power_factor_microvolt_per_K": {"300 K": 101}}, "gap_of_these_bands_eV": 0.28}, "structure": {"cell": {"a": 8.035, "b": 6.81, "c": 6.589}, "sites": [["Cu", "4b", 0.2517, 0.1738, 0], ["Hg", "2a", 0, 0.6493, 0.002], ["Si", "2a", 0, 0.3214, 0.4939], ["Se", "2a", 0, 0.2886, 0.8426], ["Se", "2a", 0, 0.6492, 0.4066], ["Se", "4b", 0.2268, 0.1574, 0.3642]], "relaxed_in": "r²SCAN", "starting_structure": "a calculated one from the Materials Project"}, "ground_state": {"method": "r²SCAN", "program": "dft", "energy_above_hull_meV_per_atom": 0, "magnetic_order": "none"}, "notes_on_the_results": {"notes": ["The undoped crystal's own electrons and holes change the coefficient by 10 μV/K or more up to 10¹⁹ per cm³ at 600 K and up to 10²⁰ at 900 K, and the second set's often at heavier doping and lower temperature too. Those values, of which some even have their sign reversed, hang on the gap, and on giving electrons and holes the same relaxation time. r²SCAN usually makes a gap too narrow. HSE06 gives these bands a gap of 1.00 eV.", "The bands have a gap of 0.28 eV, against a gap of 0.30 eV without spin–orbit coupling.", "Within 0.3 eV of their top, the valence bands have maxima at Γ (one valley), at Γ (one valley, 0.08 eV lower), at the zone-boundary point k = (0, 0.5, 0) (one valley, 0.09 eV lower) and at Γ (one valley, 0.18 eV lower). Here k is in the reciprocal axes of the conventional cell. Valleys with a barrier of under 15 meV between them count as one. Where two bands cross, the interpolation can make the crossing look like a valley.", "The sums count the calculated bands' states within 1.2 eV of the band edges, with BoltzTraP2's limit on the Fermi function's argument (fd._FD_XMAX) set to 60. For the second set, our script finds the mean squared velocity at each energy in bins of 0.005 meV, on up to eight randomly shifted k-meshes.", "BoltzTraP2 interpolated the bands from 505 k-points that symmetry leaves distinct, and misses further points near the edges by about 1 meV. The crystal's lattice planes lie up to 8.0 Å apart, so each k-point near a band edge was put on a line of 12 across the zone, at right angles to those planes. As a check, the sums were repeated with lines of half as many, and with a Fourier series that is smoother from one line to the next, and on a coarser mesh of the interpolated bands, each time with other random shifts. That changes the given tables of Seebeck coefficients and conductivities by 5% or less, with a coefficient's size taken as at least 86 μV/K and at most 500. Any that it changes by over 5%, or doesn't give, is null, as is an axis's coefficient wherever its conductivity is. So is any mass or power factor that rests on one, or itself changes by over 10%, or whose best doping isn't settled.", "The highest power factor is sought among the dopings of 10¹⁷ to 10²¹ per cm³ that give the coefficient the carriers' own sign, and leave the Fermi level within 0.5 eV of the gap. At 600 and 900 K it is still rising at one of those limits. At 300 K its coefficient is under 100 μV/K in size, so the carriers' own conduction of heat would leave a poor thermoelectric."]}, "run_times": {"this_property": ["r²SCAN+SOC single point with band energies, 7 runs (16 atoms, 54 k-points): from 57 s (bands at 14 k-points) to 11 min (bands at 132 k-points) on 16 vCPUs, summing to 31 min.", "BoltzTraP2, band interpolation and Boltzmann transport, 4 runs (16 atoms, 20 bands): from 23 s to 76 s (both of those: 505 irreducible k-points) on 4 vCPUs (AMD EPYC), summing to 3.0 min.", "BoltzTraP2, band interpolation and search for valleys (16 atoms, 20 bands, 116 irreducible k-points): 6 s on 4 vCPUs (AMD EPYC).", "Together these used 8.4 vCPU-hours."]}}